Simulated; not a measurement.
{"material": "amorphous C₅₀N₂₅Si₂₅ at 3.194 g/cm³", "family": "covalent amorphous films", "design": {"base": "C", "second": "N", "second_percent": 25, "third": "Si", "third_percent": 25, "fourth": null, "fourth_percent": 0, "packing": 103}, "nominal_atomic_percent": {"C": 50.0, "N": 25.0, "Si": 25.0}, "method": "One cell of this glass, which learned potentials quenched from the melt and DFT then relaxed. One cell's values scatter about the glass's. Springs hindered gas molecules from forming while it was hot, and where there is Si they also hinder any O from bonding to C or H. The density is an input. So fast a quench leaves far more dangling bonds than a real film has, and the composition may really crystallise or unmix. VASP then calculated the cells in r²SCAN+rVV10 at one k-point, without spin. A cell counts as relaxed if no force is over 0.15 eV/Å. A learned potential proposes how the ions follow a strain or a field, and directions in which it slides are pinned. That can leave one cell's modulus a fifth too high. The moduli are Voigt's averages, an upper bound. Neighbours are counted within 0.4 Å of the sum of their covalent radii but not across four-membered rings, and their means are over the atoms other than hydrogen. The mean bond length averages each kind of bond's median, and leaves out bonds to hydrogen. The formation energy is from the elements' crystals and molecules, whose runs had their own cutoff and k-meshes, with no correction. The electrons' responses are plain r²SCAN's. The spectrum is of independent electrons on a finer mesh, with the empty bands raised by HSE06's shift. The index is at 633 nm, from ε∞ in a finite field, with that spectrum's dispersion. A defect's absorption can pull a cell's index below √ε∞.", "check_against_measurements": {"summary": "Against measurements on deposited films, at their measured densities, this method's mean error, and its root-mean-square error in a change, were: Young's modulus 15% high and 31% (9 cases, and 4 with no value); index 31% high and 76% (10 cases, and 7 with no value); dielectric constant κ 4% low and 23% (13 cases, and 1 with no value). Over amorphous materials of all sorts, they were 1% high and 2% for 50 bond lengths, and 1% high and 13% for 53 coordination numbers. The index did no better than predicting no change. No formation energy or thermal conductivity was compared.", "properties": {"Young's modulus": {"bar": "missed, with an error in a change of 31%, against a bar of 22% and 143% for predicting no change", "least_change_taken_as_resolved": "37%"}, "dielectric constant κ": {"bar": "missed, with an error in a change of 23%, against a bar of 15% and 40% for predicting no change", "least_change_taken_as_resolved": "27%"}, "mean bond length": {"bar": "missed, with an error in a change of 2.7% among films, against a bar of 2% and 22% for predicting no change", "least_change_taken_as_resolved": "4%"}, "mean coordination number": {"bar": "missed, with an error in a change of 13% (15% among films), against a bar of 10% and 69% for predicting no change", "least_change_taken_as_resolved": "17%"}}, "failed": {"refractive index": "an error in a change of 76%, against a bar of 3.5% and 18% for predicting no change"}}, "caution": "Some of these results are doubtful; see the notes after them.", "atoms_in_the_cell": {"C": 48, "N": 24, "Si": 24}, "density_g_per_cm3": 3.194, "youngs_modulus_gpa": 373.509, "mean_coordination": 3.542, "mean_bond_length_angstrom": 1.663, "formation_energy_ev_per_atom": -0.07, "pressure_gpa": 9.777, "bulk_modulus_gpa": 243.489, "shear_modulus_gpa": 150.084, "hse06_gap_between_levels_at_gamma_ev": 0.434, "failures": ["It gave no response to a field. Its gap in r²SCAN is under 0.25 eV, which is too narrow for a finite field."], "structure_from_the_learned_potential": {"cubic_cell_side_angstrom": 9.379, "positions_angstrom": {"C": [[0.128, 6.608, 5.202], [1.027, 0.595, 1.419], [6.679, 8.655, 6.76], [3.393, 0.626, 3.2], [1.38, 3.812, 2.397], [7.147, 5.035, 3.596], [1.05, 6.405, 1.746], [1.86, 5.248, 2.275], [8.252, 7.205, 2.675], [0.999, 0.971, 4.411], [7.057, 7.199, 4.88], [2.625, 6.937, 4.032], [3.471, 0.22, 1.678], [3.181, 4.686, 1.676], [2.35, 1.002, 0.806], [0.018, 9.321, 5.046], [8.426, 1.73, 2.685], [7.6, 2.852, 2.101], [7.151, 8.55, 5.296], [2.872, 3.324, 8.962], [0.872, 2.954, 1.197], [0.544, 8.742, 1.757], [1.846, 8.117, 4.178], [2.009, 5.646, 3.832], [3.022, 8.094, 1.436], [0.585, 7.919, 4.809], [0.705, 5.545, 4.491], [7.61, 4.292, 2.404], [2.322, 2.528, 0.828], [9.005, 6.239, 1.929], [7.538, 5.143, 6.386], [0.366, 1.726, 1.907], [2.16, 0.089, 3.924], [0.172, 4.256, 4.469], [7.788, 0.346, 3.061], [0.647, 3.384, 3.558], [7.441, 6.556, 3.684], [6.42, 7.304, 7.181], [8.401, 5.044, 1.548], [1.528, 7.689, 1.651], [8.575, 6.281, 6.389], [6.977, 6.472, 6.158], [4.537, 5.275, 2.147], [0.329, 1.974, 3.439], [8.616, 8.538, 2.432], [8.022, 9.378, 4.552], [2.83, 3.263, 2.134], [3.076, 7.992, 9.311]], "N": [[6.196, 5.266, 8.95], [5.419, 3.18, 7.059], [5.042, 7.779, 3.617], [7.556, 2.459, 5.692], [6.862, 0.655, 0.156], [7.882, 3.143, 8.526], [2.514, 5.255, 6.721], [5.034, 0.851, 5.392], [3.943, 7.82, 6.323], [8.141, 7.556, 8.97], [3.453, 6.909, 8.772], [3.392, 4.569, 0.202], [0.534, 5.127, 8.608], [5.271, 2.978, 3.967], [4.591, 5.355, 5.022], [5.366, 2.871, 0.382], [6.332, 0.443, 2.74], [4.383, 0.762, 8.112], [2.085, 0.676, 6.945], [1.189, 7.673, 7.528], [5.671, 7.694, 0.912], [0.755, 3.005, 6.8], [8.929, 0.701, 7.753], [2.92, 2.969, 5.078]], "Si": [[0.662, 9.136, 6.813], [6.687, 4.221, 7.703], [1.667, 4.164, 7.751], [5.37, 4.662, 3.672], [4.897, 9.22, 6.742], [3.651, 2.434, 3.564], [6.494, 6.92, 9.01], [4.478, 2.466, 8.332], [6.955, 2.308, 0.541], [9.303, 6.645, 8.036], [2.769, 6.889, 7.226], [7.894, 4.051, 5.028], [5.788, 2.372, 5.534], [2.761, 0.29, 8.506], [8.624, 2.276, 7.14], [5.077, 0.076, 3.841], [4.492, 7.113, 2.097], [5.064, 4.546, 0.584], [3.009, 4.692, 5.185], [5.633, 0.008, 1.206], [9.086, 4.033, 0.255], [1.776, 1.968, 5.832], [7.672, 9.14, 8.336], [4.173, 7.004, 4.818]]}}, "structure_relaxed_by_dft": {"cubic_cell_side_angstrom": 9.379, "positions_angstrom": {"C": [[0.098, 6.63, 5.189], [1.038, 0.575, 1.438], [6.724, 8.684, 6.76], [3.386, 0.637, 3.192], [1.366, 3.812, 2.386], [7.148, 5.014, 3.606], [1.039, 6.389, 1.724], [1.841, 5.245, 2.255], [8.231, 7.179, 2.66], [0.999, 0.979, 4.431], [7.046, 7.203, 4.868], [2.608, 6.949, 3.991], [3.459, 0.218, 1.69], [3.169, 4.685, 1.68], [2.356, 1.0, 0.814], [0.034, 9.331, 5.073], [8.435, 1.704, 2.696], [7.593, 2.814, 2.129], [7.18, 8.549, 5.307], [2.865, 3.306, 8.968], [0.874, 2.925, 1.198], [0.536, 8.71, 1.722], [1.829, 8.126, 4.145], [1.987, 5.655, 3.824], [3.019, 8.103, 1.408], [0.549, 7.925, 4.755], [0.676, 5.555, 4.491], [7.638, 4.262, 2.431], [2.319, 2.523, 0.831], [8.991, 6.229, 1.925], [7.534, 5.159, 6.397], [0.371, 1.708, 1.922], [2.156, 0.095, 3.927], [0.186, 4.247, 4.501], [7.814, 0.306, 3.042], [0.636, 3.39, 3.556], [7.414, 6.542, 3.682], [6.409, 7.339, 7.205], [8.4, 5.005, 1.572], [1.52, 7.674, 1.608], [8.574, 6.302, 6.4], [6.993, 6.495, 6.181], [4.538, 5.279, 2.137], [0.34, 1.962, 3.451], [8.622, 8.516, 2.425], [8.027, 0.014, 4.562], [2.829, 3.268, 2.135], [3.092, 7.995, 9.296]], "N": [[6.202, 5.269, 8.946], [5.423, 3.175, 7.058], [5.025, 7.808, 3.615], [7.558, 2.469, 5.714], [6.848, 0.652, 0.135], [7.873, 3.135, 8.526], [2.519, 5.257, 6.73], [5.031, 0.861, 5.39], [3.951, 7.842, 6.303], [8.153, 7.541, 8.96], [3.487, 6.912, 8.761], [3.375, 4.557, 0.193], [0.518, 5.115, 8.617], [5.265, 2.981, 3.968], [4.587, 5.368, 5.007], [5.378, 2.893, 0.371], [6.353, 0.421, 2.731], [4.411, 0.748, 8.119], [2.11, 0.704, 6.949], [1.21, 7.679, 7.508], [5.681, 7.679, 0.924], [0.751, 3.011, 6.834], [8.956, 0.714, 7.793], [2.923, 2.982, 5.097]], "Si": [[0.684, 9.162, 6.83], [6.682, 4.221, 7.698], [1.673, 4.174, 7.765], [5.365, 4.665, 3.663], [4.925, 9.216, 6.736], [3.638, 2.432, 3.575], [6.484, 6.926, 9.011], [4.486, 2.455, 8.336], [6.957, 2.304, 0.549], [9.325, 6.643, 8.041], [2.791, 6.902, 7.209], [7.905, 4.056, 5.04], [5.786, 2.373, 5.532], [2.771, 0.302, 8.504], [8.627, 2.277, 7.152], [5.073, 0.1, 3.83], [4.459, 7.118, 2.11], [5.05, 4.568, 0.57], [2.989, 4.712, 5.172], [5.65, 9.372, 1.209], [9.08, 4.004, 0.263], [1.769, 1.994, 5.84], [7.7, 9.135, 8.347], [4.152, 7.02, 4.799]]}}, "notes_on_the_results": {"known_limit": "A later test found that the cells of amorphous C₅₀N₂₅Si₂₅ at 3.194 g/cm³ (a packing of 103) have partly unmixed. On average, C is 76% of the atoms in a cell's richer half and 19% in the other, where a random mix would give about 58% and 42%. The means over the cells may therefore depend on their size, and needn't be a uniform film's. "}, "run_times": ["melt and quenches on learned NEPs in LAMMPS, and an anneal on PET-MAD-S 1.6, 6 runs (96 atoms): 2,769 to 3,360 s each on 4 vCPUs (Intel Xeon).", "r²SCAN+rVV10 relaxation in VASP, 5 runs (96 atoms): 214 to 599 s each on 16 vCPUs (AMD EPYC, Intel Xeon).", "r²SCAN response to a field in VASP (96 atoms): 1,631 s on 16 vCPUs (AMD EPYC).", "r²SCAN+rVV10 force constants in VASP (96 atoms): 420 s on 16 vCPUs (AMD EPYC).", "r²SCAN+rVV10 elastic constants in VASP, 5 runs (96 atoms): 344 to 931 s each on 16 vCPUs (AMD EPYC, Intel Xeon).", "HSE06 levels in VASP, 3 runs (96 atoms): 81 to 379 s each on 16 vCPUs (AMD EPYC, Intel Xeon).", "r²SCAN optical spectrum in VASP, 3 runs (96 atoms): 154 to 528 s each on 16 vCPUs (AMD EPYC, Intel Xeon).", "r²SCAN response to a field in VASP, with no result, 2 runs: 41 to 1,516 s each on 16 vCPUs (AMD EPYC, Intel Xeon)."]}